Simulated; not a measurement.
{"formula": "CsKCaBr4", "space_group": "I4mm", "property": "orbital make-up of the electronic states", "method": {"name": "r²SCAN+rVV10, with Löwdin's projections of the states", "program": "our DFT code", "known_error": "In our tests on 61 crystals, our DFT code and VASP agreed within 0.05 eV on a centre and 1 point on a share nine times in ten, but another choice of orbitals often changes a share by 10 to 60% of itself, and typically moves a centre by 0.1 eV, or by 0.3 for an early metal's d and 0.7 for a metal's p."}, "notes": ["Our DFT code projects the states on free atoms' orbitals, made orthogonal by Löwdin's method, and our own script averages over energy, so counts and shares are approximate.", "A shell's centre is the mean energy of the middle 80% of its filled states, over all its element's atoms, and its marks are the means around their 10% and 90% points. Its count includes its share of the bonds, so a formally empty shell has one too.", "Energies are from the valence-band top, and states are counted down to −17 eV. A shell may have gaps between its marks, so its centre is a mean and needn't be a level. Weight in a distant band can pull a mark far out, and the centre too.", "The shares of the highest filled and the lowest empty state are means over any states that are degenerate with them. Those within 0.3 eV can differ, since a flatter band nearby can outweigh that state.", "The empty d shell of Ca is projected on for the shares, and not for the counts.", "The empty d shell of Cs isn't projected on, so the other atoms' shares take in part of that weight.", "The d shell of Ca is wide enough to take in part of the neighbours' states, so its weight in the filled states can be too high.", "These states are calculated without spin–orbit coupling, which would split Br 4p and Cs 5p.", "The remaining notes are on the crystal's structure and ground state.", "The gap of a halide in r²SCAN+rVV10 is typically 25 to 35% too narrow, by our tests."], "caution": "Some of these results are doubtful; see the notes after them.", "values": {"filled_shells": {"Cs 5p": {"electrons_per_atom": 6.0, "centre_eV": -6.53, "lower_mark_eV": -6.6, "upper_mark_eV": -6.5}, "K 3p": {"electrons_per_atom": 6.0, "centre_eV": -12.35, "lower_mark_eV": -12.4, "upper_mark_eV": -12.3}, "Br 4p": {"electrons_per_atom": 5.8, "centre_eV": -0.99, "lower_mark_eV": -2.1, "upper_mark_eV": -0.2}}, "shares_within_0.3_eV_of_the_valence_band_top_percent": {"Br 4p": 98, "the rest": 1}, "shares_within_0.3_eV_of_the_conduction_band_bottom_percent": {"Br 4p": 2, "Ca 3d": 1, "the rest": 97}, "shares_of_the_highest_filled_state_percent": {"Br 4p": 100}, "shares_of_the_lowest_empty_state_percent": {"the rest": 99}}, "structure": {"cell": {"a": 5.584, "c": 17.28}, "sites": [["Cs", "2a", 0, 0, 0], ["K", "2a", 0, 0, 0.2797], ["Ca", "2a", 0, 0, 0.6384], ["Br", "2a", 0, 0, 0.4717], ["Br", "2a", 0, 0, 0.8027], ["Br", "4b", 0, 0.5, 0.1457]], "relaxed_in": "r²SCAN+rVV10", "starting_structure": "a calculated one from the Alexandria database"}, "ground_state": {"method": "r²SCAN+rVV10", "program": "our DFT code", "energy_above_hull_meV_per_atom": 53, "magnetic_order": "none"}, "notes_on_the_results": {"notes": ["The highest energy at which Cs 5p holds most of the states is −6.49 eV, and the next band begins 3.50 eV above that. The highest energy at which K 3p holds most of the states is −12.29 eV, and the next band begins 5.70 eV above that.", "The rest of the states lies in shells that aren't named, such as most elements' outer s, or in no orbital, as between the atoms. At the conduction-band bottom it is so large that the named shells are a poor description. Most metals' empty p shells aren't projected on, so their neighbours' counts and shares take in part of that weight."]}, "run_times": {"this_property": ["Our DFT code, r²SCAN+rVV10 single point with density of states, 2 runs (7 atoms, 5×5×5 k-mesh, 11×11×11 k-mesh for the density of states): 22 to 71 s each on 16 vCPUs (Intel Xeon).", "Of these, the runs added for the analysis of the shells (methods run: r²SCAN+rVV10) used 19 vCPU-minutes.", "Of these, the runs added for the analysis of the band edges (methods run: r²SCAN+rVV10) used 5.9 vCPU-minutes.", "A calculation may also rest on runs that weren't added for it."]}}